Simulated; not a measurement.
{"formula": "Na2UO2(P2O7)", "space_group": "Pna2_1", "property": "point defect", "of": {"defect": "O vacancy", "site": ["O", "4a", 0.2247, 0.5343, 0.2505]}, "method": {"name": "DD-RSH-CAM supercell at one k-point, with the atoms held where r²SCAN left them after a search in PBEsol, and corrected for its size", "program": "VASP 6.6.1, with our DFT code for the band gap and the permittivities, and pydefect 0.10.1 for the correction", "known_error": "Seven anion vacancies' levels were 0.2 eV from measured ones on average."}, "notes": ["Each charge's spin was chosen at a k-point that splits degenerate levels, and in PBEsol unless another came close there, so a higher one may be the true one.", "The remaining notes are on the crystal's structure and ground state.", "Where empty 5f levels set the gap, that in r²SCAN can be far narrower than a hybrid functional's, and we haven't tested it against measurement.", "With spin–orbit coupling a gap in r²SCAN is usually too narrow, so it needn't be nearer the real one than the gap without."], "caution": "Some of these results are doubtful; see the notes after them.", "structure": {"cell": {"a": 13.317, "b": 8.089, "c": 6.976}, "sites": [["Na", "4a", 0.0327, 0.017, 0], ["Na", "4a", 0.1643, 0.265, 0.2672], ["U", "4a", 0.2001, 0.7507, 0.2601], ["P", "4a", 0.0767, 0.3421, 0.7604], ["P", "4a", 0.0972, 0.7113, 0.7601], ["O", "4a", 0.0109, 0.8308, 0.7567], ["O", "4a", 0.0214, 0.7533, 0.2515], ["O", "4a", 0.0437, 0.5314, 0.7764], ["O", "4a", 0.14, 0.2915, 0.9337], ["O", "4a", 0.1447, 0.3164, 0.5882], ["O", "4a", 0.1762, 0.9697, 0.264], ["O", "4a", 0.1613, 0.7121, 0.5798], ["O", "4a", 0.1639, 0.7334, 0.9357], ["O", "4a", 0.2247, 0.5343, 0.2505]], "relaxed_in": "r²SCAN", "starting_structure": "a measured one from the Crystallography Open Database"}, "values": {"host_band_gap_eV": 7.48, "stable_charges": [2, 1, 0], "further_charges_may_be_stable": true, "transition_levels": [{"charges": "+2/+1", "above_valence_band_eV": 1.08, "below_conduction_band_eV": 6.4}, {"charges": "+1/0", "above_valence_band_eV": 3.57, "below_conduction_band_eV": 3.91}]}, "ground_state": {"method": "r²SCAN", "program": "our DFT code", "energy_above_hull_meV_per_atom": 0, "magnetic_order": "none"}, "notes_on_the_results": {"notes": ["Charges from +2 to 0 were calculated, in a supercell of 112 atoms whose images lie 10.7 Å apart. There, at one mean-value k-point, away from Γ, VASP relaxed eight defect structures with PBEsol, and then, with r²SCAN, the best at each charge that the defect held. A relaxation stops, often at its first step in the second functional, once it is predicted to gain under 4 meV more in the first or 8 meV in the second, and that gain is counted. One that runs out of steps may have up to 50 meV left. The size correction (after Kumagai and Oba) uses a static permittivity of 6.5 to 11.9 by axis. Of three sites it is on the one that is lowest at a charge of +2, by 0.16 and 0.46 eV in PBEsol. Its other charges were started only there, and on another site its levels may differ. Of the nine sites that O has, only three were calculated.", "VASP then ran DD-RSH-CAM on three of the defect's structures and on the perfect cell, with the atoms held. Those are the states that were stable in r²SCAN or might become so, and the hybrid hasn't tested any other charge. The valence-band top is the perfect cell's highest level, moved by r²SCAN's step from its k-point to the true top, and the gap of 7.5 eV is DD-RSH-CAM's by our DFT code. These values leave out spin–orbit coupling, which narrows the ground state's gap by 0.26 eV. DD-RSH-CAM's share of exact exchange falls from 100% at short range to 35% at long range, which is the inverse of the crystal's electronic permittivity, and is half way between at 0.4 Å. Where a band edge is made of f levels, DD-RSH-CAM's gap can be far too wide. In our tests of CeO₂ and ThO₂, whose f shells are empty, it is 5.0 and 7.3 eV, where HSE06 gives 3.6 and 6.1.", "As the Fermi level rises through the gap, the defect's charge goes from +2 to +1, then 0. (+2/+1) lies 1.08 eV above the valence-band top and 6.40 eV below the conduction-band bottom. (+1/0) lies 3.57 eV above the valence-band top and 3.91 eV below the conduction-band bottom. No negative state was found to be stable in the gap.", "Counting from the valence-band top, the study from r²SCAN's energies, in HSE06's gap of 4.3 eV, has (+2/+1) at 1.10 eV; (+1/0) at 2.95 eV. That puts (+2/+1) 3.21 eV and (+1/0) 1.36 eV below HSE06's conduction-band bottom.", "At a charge of +2, its nearest U (at first 1.78 Å away) moves about 0.05 Å outwards. At a charge of +1, with one unpaired electron and 91% of the atoms' spin on one U, its nearest U (at first 1.78 Å away) moves about 0.1 Å outwards. At a charge of 0, with two unpaired electrons and 96% of the atoms' spin on one U, its nearest U (at first 1.78 Å away) moves about 0.1 Å outwards.", "At a charge of +2, DD-RSH-CAM leaves a force of 3.9 eV/Å, net of any in the perfect cell, on an atom, so that state might gain up to some tenths of an eV by relaxing.", "Much of the conduction-band bottom lies on U, whose 5f levels r²SCAN misplaces, so the defect's levels are less sure than usual. No run was made at a negative charge, since the search stops where PBEsol shows no level of the defect's own for more electrons, so such a state isn't ruled out.", "The remaining notes are on the crystal's structure and ground state.", "The ground state's band edges weren't searched for again with spin–orbit coupling, so its gap with that may be too wide."]}, "run_times": {"this_property": ["Our DFT code, r²SCAN DFPT permittivity and Born charges with their ground state (56 atoms, 24 k-points, 96-point k-mesh for the field's response in a reduced basis): 11 min on 16 vCPUs (AMD EPYC).", "Our DFT code, RPA@r²SCAN dielectric matrix at one q-point with its ground state (56 atoms, 2 k-points, 3,135 empty bands, 100 eV screening cutoff): 10 min on 16 vCPUs (Intel Xeon).", "Our DFT code, DD-RSH-CAM single point (56 atoms, 18 k-points): 12 min on 32 vCPUs (Intel Xeon).", "Our DFT code, r²SCAN single point (56 atoms, 18 k-points): 14 s on 16 vCPUs (AMD EPYC).", "Our DFT code, HSE06 single point (56 atoms, 18 k-points): 4.5 min on 32 vCPUs (AMD EPYC).", "Our DFT code, r²SCAN single point with band energies (56 atoms, 32 k-points, bands at 4 k-points): 23 s on 16 vCPUs (AMD EPYC).", "Our DFT code, r²SCAN DFPT Γ-point phonons, permittivity and Born charges with their ground state (56 atoms, 24 k-points, 96-point k-mesh for the field's response in a reduced basis): 2.3 h on 16 vCPUs (AMD EPYC).", "pydefect, finite-size charge corrections, 10 runs: 2 to 3 s each on 4 vCPUs, summing to 23 s.", "Its runs, timed or not, include those on the perfect crystal, and the semilocal search for the defect's structures."]}}